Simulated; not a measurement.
{"formula": "C14H13NO5", "space_group": "P-1", "property": "Bader charges", "method": {"name": "r²SCAN+rVV10, with Bader's analysis of the density", "program": "our DFT code", "known_error": "In our tests on over 100 crystals, our DFT code's and VASP's mean charges of an element differed by 0.01 e in the median, and by about 0.3 e at most, in perchlorates, where our DFT code's match a calculation with all the electrons."}, "notes": ["Sites are numbered by element in the order of the structure's list, and are given only where an element's atoms differ by 0.05 e or more.", "A Bader charge is not an oxidation state: in a salt it's usually smaller, and in an alloy it also counts how the atoms share the space.", "Our own script averages the atoms' charges, and gives any maximum of the density on a bond between two like atoms of a non-metal or metalloid to those atoms.", "The remaining notes are on the crystal's structure and ground state.", "In a crystal of molecules, the gap in r²SCAN+rVV10 was typically 35 to 45% narrower than by G₀W₀ in our tests."], "caution": "The crystal's structure or ground state is in some doubt; see the notes after the results.", "structure": {"cell": {"a": 8.287, "b": 8.736, "c": 9.428, "alpha": 72.32, "beta": 70.32, "gamma": 73.92}, "sites": [["C", "2i", 0.0081, 0.2007, 0.432], ["C", "2i", 0.0901, 0.6322, 0.0846], ["C", "2i", 0.1675, 0.5854, 0.9447], ["C", "2i", 0.1518, 0.5474, 0.213], ["C", "2i", 0.1846, 0.7456, 0.5157], ["C", "2i", 0.2406, 0.984, 0.0125], ["C", "2i", 0.3068, 0.4525, 0.9279], ["C", "2i", 0.2888, 0.4149, 0.1981], ["C", "2i", 0.275, 0.1995, 0.4679], ["C", "2i", 0.3649, 0.3671, 0.0576], ["C", "2i", 0.3564, 0.2716, 0.5488], ["C", "2i", 0.3769, 0.305, 0.315], ["C", "2i", 0.394, 0.8543, 0.0428], ["C", "2i", 0.4725, 0.8038, 0.7778], ["H", "2i", 0.0186, 0.2649, 0.9063], ["H", "2i", 0.1181, 0.6536, 0.8459], ["H", "2i", 0.0947, 0.5845, 0.3219], ["H", "2i", 0.1584, 0.9404, -0.0295], ["H", "2i", 0.2208, 0.6149, 0.5185], ["H", "2i", 0.1692, 0.024, 0.1193], ["H", "2i", 0.246, 0.7739, 0.5875], ["H", "2i", 0.2328, 0.8093, 0.3951], ["H", "2i", 0.2631, 0.3412, 0.6315], ["H", "2i", 0.2881, 0.0865, 0.9214], ["H", "2i", 0.3681, 0.4193, 0.818], ["H", "2i", 0.3098, 0.068, 0.4786], ["H", "2i", 0.4562, 0.186, 0.6004], ["O", "2i", 0.091, 0.2528, 0.5058], ["O", "2i", 0.0882, 0.1197, 0.3373], ["O", "2i", 0.3601, 0.9045, 0.7275], ["O", "2i", 0.4327, 0.3791, 0.4033], ["O", "2i", 0.4382, 0.8232, 0.1607], ["N", "2i", 0.5068, 0.2319, 0.0727]], "relaxed_in": "r²SCAN+rVV10", "starting_structure": "a measured one from the Crystallography Open Database"}, "values": {"mean_charges_e": {"C": 0.43, "H": 0.08, "O": -1.17, "N": -1.28}, "charges_of_unlike_sites_e": {"C1": 1.59, "C2": -0.03, "C3": -0.03, "C4": -0.03, "C5": -0.05, "C6": -0.05, "C7": 0.01, "C8": 0.0, "C9": 0.5, "C10": 0.29, "C11": 0.45, "C12": 0.49, "C13": 1.45, "C14": 1.48, "H1": 0.05, "H2": 0.07, "H3": 0.09, "H4": 0.07, "H5": 0.06, "H6": 0.1, "H7": 0.08, "H8": 0.12, "H9": 0.04, "H10": 0.08, "H11": 0.12, "H12": 0.1, "H13": 0.08, "O1": -1.16, "O2": -1.24, "O3": -1.21, "O4": -1.02, "O5": -1.21}, "mean_basin_volumes_Å3": {"C": 8.5, "H": 6.3, "O": 16.4, "N": 11.6}}, "ground_state": {"method": "r²SCAN+rVV10", "program": "our DFT code", "energy_above_hull_meV_per_atom": 245, "magnetic_order": "none"}, "notes_on_the_results": {"notes": ["The remaining notes are on the crystal's structure and ground state.", "The crystal's relaxation moved far from the starting structure.", "Its volume ends 9% smaller and its cell's b ends 10% shorter than in the measured structure from which it began. The calculation leaves out thermal and zero-point expansion."]}, "run_times": {"this_property": ["Our DFT code, r²SCAN+rVV10 single point with Bader charges (66 atoms, 80 k-points): 62 s on 16 vCPUs (Intel Xeon)."]}}